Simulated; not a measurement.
{"formula": "Zn4O(AsO4)2", "space_group": "P2_1/c", "property": "Bader charges", "method": {"name": "r²SCAN, with Bader's analysis of the density", "program": "our DFT code", "known_error": "In our tests on over 100 crystals, our DFT code's and VASP's mean charges of an element differed by 0.01 e in the median, and by about 0.3 e at most, in perchlorates, where our DFT code's match a calculation with all the electrons."}, "notes": ["Sites are numbered by element in the order of the structure's list, and are given only where an element's atoms differ by 0.05 e or more.", "A Bader charge is not an oxidation state: in a salt it's usually smaller, and in an alloy it also counts how the atoms share the space.", "Our own script averages the atoms' charges, and gives any maximum of the density on a bond between two like atoms of a non-metal or metalloid to those atoms.", "The remaining notes are on the crystal's structure and ground state.", "The gap of an oxide of Zn, Cd, In or tetravalent Sn in r²SCAN is often half the real one."], "values": {"mean_charges_e": {"Zn": 1.39, "As": 2.84, "O": -1.25}, "charges_of_unlike_sites_e": {"Zn1": 1.44, "Zn2": 1.4, "Zn3": 1.39, "Zn4": 1.34, "O1": -1.25, "O2": -1.25, "O3": -1.24, "O4": -1.26, "O5": -1.23, "O6": -1.24, "O7": -1.25, "O8": -1.25, "O9": -1.28}, "mean_basin_volumes_Å3": {"Zn": 10.1, "As": 7.3, "O": 13.8}}, "structure": {"cell": {"a": 9.798, "b": 8.184, "c": 10.41, "beta": 120.9}, "sites": [["Zn", "4e", 0.0162, 0.1927, 0.0059], ["Zn", "4e", 0.295, 0.7428, 0.9578], ["Zn", "4e", 0.3457, 0.1816, 0.5226], ["Zn", "4e", 0.3986, 0.0207, 0.8453], ["As", "4e", 0.0013, 0.5166, 0.2146], ["As", "4e", 0.3431, 0.5048, 0.7348], ["O", "4e", 0.022, 0.0001, 0.1363], ["O", "4e", 0.055, 0.6572, 0.8867], ["O", "4e", 0.1053, 0.1709, 0.4043], ["O", "4e", 0.1931, 0.5725, 0.2838], ["O", "4e", 0.2604, 0.6631, 0.6154], ["O", "4e", 0.278, 0.1799, 0.1547], ["O", "4e", 0.3246, 0.5244, 0.8869], ["O", "4e", 0.4545, 0.0147, 0.6927], ["O", "4e", 0.4947, 0.1742, 0.0087]], "relaxed_in": "r²SCAN", "starting_structure": "a measured one from the Crystallography Open Database"}, "ground_state": {"method": "r²SCAN", "program": "our DFT code", "energy_above_hull_meV_per_atom": 0, "magnetic_order": "none"}, "run_times": {"this_property": ["Our DFT code, r²SCAN single point with Bader charges (60 atoms, 60 k-points): 51 s on 16 vCPUs (AMD EPYC)."]}}